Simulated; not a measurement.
{"subject": "Diffusion of one N adatom on bare cubic TaN(100), distorted", "series": ["Adatoms on bare cubic TaN(100), distorted, in which the adatom changes", "N adatoms on bare faces of compounds and semiconductors, in which the substrate changes"], "substrate": "The cell has Ta₄₈N₄₈ and one adatom, in 12.41 × 12.41 Å at 90°, and is 20.4 Å high. The slab was cut from the bulk crystal, with 3 atomic layers. The lowest is held at the bulk's places. The best arrangements from annealing with the learned potential PET-MAD-S were at most 0.01 eV lower in DFT. Its lattice constants are r²SCAN+rVV10's. Real cubic TaN has vacancies. This perfect, thin slab distorts, which in r²SCAN+rVV10 lifts one top N in four and lowers the energy by about 0.17 eV for each top Ta. That pattern is this cell's, not a measured one, and another functional or an adsorbate can change it. The clean slab was relaxed in each semilocal method, also from one random shake, which found nothing lower by over 0.02 eV.", "method": {"rev-vdW-DF2": "Plane-wave PAW in the DFT code, with a cutoff of 510 eV (the middle of a smooth one), 3 × 3 k-points centred on Γ, Gaussian smearing of 0.15 eV extrapolated to zero, and a dipole correction. Sites and saddles were run without spin, unless a test of each found a lower magnetic state. Each site and saddle is converged to 0.03 eV/Å on DFT's own forces, and each saddle's DFT curvature along its path is negative or nearly zero, unless a doubt says otherwise. Forces had an SCF tolerance of 1e-6 eV an atom, which is looser than the default. Each energy had the default, and the program's search for lower electronic states. In a magnetic slab that search keeps the order of the slab's moments.", "r²SCAN+rVV10": "Converged in the same way in the same cell, with a cutoff of 510 eV. rev-vdW-DF2's points didn't give its barriers, so it had a search of its own, from those paths.", "RPBE": "Converged in the same way in the same cell, with a cutoff of 510 eV. Its points began at rev-vdW-DF2's, and it had no search of its own for other sites or paths.", "search": "The learned potential PET-MAD-S v1.6.0 and then PET-OMat-S v1.0.0, corrected to this case's 346 rev-vdW-DF2 points, proposed the structures. From 21 unlike places it found 36 sites and traced 49 paths between sites. Exchange with the surface's atoms isn't covered. Every energy here is DFT's, but which sites a saddle joins, and the stability of each point in other directions, rest on that corrected potential.", "left_out": "The energies have no zero-point or thermal part, and no spin–orbit coupling. The cell is neutral, and the surface has no defects but those named."}, "known_errors": ["Against 87 measured barriers on flat faces, mostly of metals, r²SCAN+rVV10's median error is 26% (0.08 eV), more often too high than too low, which misses our mark of 20%. Between cases that share an adatom or a substrate and differ by over 0.1 eV, it has the right order in 169 of 186 pairs, with a mean error of 47% of the mean difference. The measurements have errors too, and those of different laboratories sometimes differ severalfold. Only 9 of them aren't on metals (Ge(001), Si(001), TiO2(110), graphene), and there the median error is 31% (0.09 eV), or 26% in PBEsol.", "Against 26 measured adsorption energies of metal atoms, nearly all on metals, r²SCAN+rVV10's median error is 26% (0.53 eV; always guessing the measured median gives 15%), and it binds too strongly in 21. That misses our mark of 10%.", "A harder search from other starts, begun on another potential, was made for 19 random cases of this sort (4 slower ones, on the less symmetric faces above all, had not ended, and may do worse). It changed 1 of 18 barriers by over 0.03 eV (+0.12 eV), and 3 more had a value in only one of the searches. Rearranged structures are only met by chance, and it met one over 0.1 eV below the usual search's lowest in 4 of those cases. In one its lowest site was 0.1 eV (3%) lower.", "Thicker or wider slabs of this sort weren't tried with an adatom."], "meanings": "An adsorption energy is from the clean slab and the free atom, and is negative where the atom binds. A barrier for hopping is the highest saddle on the lowest route that was found from the adatom's lowest site to a copy of it, less that site's energy. A structure counts as rearranged, and not as a site, if an atom of the slab has left its place, or if the adatom lies over 2 Å below where it would touch the slab from above (by covalent radii).", "doubts": ["Some of these results are doubtful; see the notes after them."], "not_found": ["r²SCAN+rVV10 has no barrier for hopping in the easiest direction, as its search ended with no route whose site and highest saddle it had both matched to converged ones.", "The barrier for hopping in the easiest direction isn't given in rev-vdW-DF2 and RPBE, as atoms of this thin slab's middle layer have come off the held one.", "The adsorption energy isn't given in rev-vdW-DF2, r²SCAN+rVV10 and RPBE, as atoms of this thin slab's middle layer have come off the held one."], "sites_and_saddles_in_rev-vdW-DF2": {"lowest site": {"nearest_neighbours_A": "1 Ta at 1.91, 1 Ta at 1.92", "height_over_the_clean_slab's_outermost_atom_A": 1.51, "most_displaced_atom_of_the_slab": "Ta, by 1.15 Å, with its neighbours 1 N at 1.91, 1 N at 2.09, 1 N at 2.12, 1 N at 2.14, 1 Ta at 2.89 Å", "adatom's_Bader_charge_e": -1.34, "adatom's_Hirshfeld_moment_muB": 0.0, "cell's_moment_muB": 0.58, "change_in_the_work_function_eV": 0.31, "atoms_around_the_adatom_A": "N 0.00 0.00 0.00; Ta 0.03 -1.49 -1.19; Ta -0.02 1.39 -1.33; N -1.87 -0.83 -1.88; N 1.89 -0.84 -1.88; N 0.00 0.71 -3.22; N 1.70 2.39 -1.77; N -1.70 2.43 -1.79; N 0.01 -2.17 -3.21; Ta 3.30 0.85 -2.01; Ta -3.32 0.76 -2.03"}, "saddle of the hop, whose barrier isn't given": {"energy_over_the_lowest_site_eV": 1.15, "nearest_neighbours_A": "1 Ta at 1.77", "height_over_the_clean_slab's_outermost_atom_A": 1.6, "most_displaced_atom_of_the_slab": "Ta, by 0.71 Å", "adatom's_Bader_charge_e": -1.12, "adatom's_Hirshfeld_moment_muB": 0.0, "change_in_the_work_function_eV": 0.5, "adatom's_rough_share_of_the_motion_along_the_path": 0.75, "atoms_around_the_adatom_A": "N 0.00 0.00 0.00; Ta 0.01 1.03 -1.45; N 1.68 -0.22 -2.05; N -1.65 -0.24 -2.10; Ta 0.07 -1.84 -1.96; N 1.55 2.81 -1.82; N -1.54 2.83 -1.87; N 1.58 -3.34 -1.56; Ta -3.18 1.39 -2.12; Ta 3.19 1.41 -2.13; N -1.55 -3.32 -1.82; Ta 3.07 -1.87 -2.11"}, "other site 1": {"energy_over_the_lowest_site_eV": 0.014, "nearest_neighbours_A": "1 Ta at 1.91, 1 Ta at 1.93", "height_over_the_clean_slab's_outermost_atom_A": 1.53, "most_displaced_atom_of_the_slab": "Ta, by 1.10 Å, with its neighbours 1 N at 1.91, 1 N at 2.10, 1 N at 2.12, 1 N at 2.14, 1 Ta at 2.86 Å", "adatom's_Bader_charge_e": -1.34, "adatom's_Hirshfeld_moment_muB": 0.0, "cell's_moment_muB": 0.41, "change_in_the_work_function_eV": 0.3, "atoms_around_the_adatom_A": "N 0.00 0.00 0.00; Ta -0.02 1.47 -1.21; Ta 0.02 -1.38 -1.35; N 1.86 0.72 -1.88; N -1.87 0.75 -1.89; N 0.02 -0.80 -3.27; N -1.65 -2.48 -1.77; N 1.66 -2.53 -1.74; N 0.00 2.06 -3.25; Ta -3.28 -0.94 -2.02; Ta 3.31 -0.84 -2.05"}}, "in_the_other_searches": {"r²SCAN+rVV10": {"lowest site": {"nearest_neighbours_A": "2 Ta at 1.90", "size_of_the_adatom's_moment_muB": 0.0}}}, "clean_surface": {"work_function_eV": {"rev-vdW-DF2": 3.69, "r²SCAN+rVV10": 3.33, "RPBE": 3.24}, "top_layer's_d_band_centre_from_the_Fermi_level_eV": {"rev-vdW-DF2": {"Ta": 0.46}}, "largest_Hirshfeld_moment_of_an_atom_muB": {"rev-vdW-DF2": 0.0, "r²SCAN+rVV10": 0.34, "RPBE": 0.0}}, "free_atom": {"moment_muB": {"rev-vdW-DF2": 3.0, "r²SCAN+rVV10": 3.0, "RPBE": 3.0}}, "notes_on_the_results": {"doubts": ["The search in rev-vdW-DF2 ended with a site or path that DFT hadn't converged and that might change a barrier.", "The search in r²SCAN+rVV10 stopped at its limit of paths or time, with rival routes untraced, so a barrier may be too high.", "The search met a structure in which the atom has gone beneath the surface, or displaced or reacted with its atoms, and which is 0.37 eV lower in r²SCAN+rVV10. So any barriers are those of a metastable adatom, and the barrier to that structure, which wasn't calculated, may be lower.", "At the lowest site an atom far from the adatom has moved by 0.5 Å, so its energy probably depends on the cell's size.", "At the other site 1 an atom far from the adatom has moved by 0.4 Å, so its energy probably depends on the cell's size.", "For the lowest site, the program warned in r²SCAN+rVV10 that it couldn't confirm the electronic state as the lowest.", "The clean slab is magnetic in r²SCAN+rVV10 (up to 0.34 μB on an atom), but not in rev-vdW-DF2 and RPBE. That magnetism may be an error of the functional, which its values then carry."]}, "run_times": ["r²SCAN+rVV10 relaxation of a clean slab (96 atoms): 7,028 s on 16 vCPUs (AMD EPYC).", "rev-vdW-DF2 relaxation of a clean slab, 2 runs (96 atoms): 578 to 790 s each on 16 vCPUs (AMD EPYC).", "search for sites and paths on the learned potential PET-MAD-S v1.6.0 (97 atoms): 2,947 s on 8 vCPUs (AMD EPYC).", "rev-vdW-DF2 single points that steer the search in the DFT code, 38 runs (97 atoms): 122 to 523 s each on 16 vCPUs (AMD EPYC, Intel Xeon).", "search for sites and paths on the learned potential PET-OMat-S v1.0.0, corrected to the DFT points so far, 4 runs (97 atoms): 3,102 to 5,276 s each on 8 vCPUs (AMD EPYC, Intel Xeon).", "rev-vdW-DF2 points that settle a minimum, and its search for lower states, in the DFT code, 10 runs (97 atoms): 868 to 4,395 s each on 16 vCPUs (AMD EPYC, Intel Xeon).", "rev-vdW-DF2 points that settle a saddle, and its search for lower states, in the DFT code, 24 runs (97 atoms): 381 to 2,840 s each on 16 vCPUs (AMD EPYC, Intel Xeon).", "rev-vdW-DF2 points that settle a saddle, and its search for lower states, in the DFT code (97 atoms): 1,789 s on 32 vCPUs (AMD EPYC).", "search for sites and paths on the learned potential PET-OMat-S v1.0.0, corrected to the DFT points so far, 14 runs (97 atoms): 1,112 to 7,669 s each on 16 vCPUs (AMD EPYC, Intel Xeon).", "rev-vdW-DF2 single point of a clean slab, with the search for lower states, in the DFT code (96 atoms): 542 s on 16 vCPUs (AMD EPYC).", "rev-vdW-DF2 states of a free atom in the DFT code (1 atoms): 34 s on 8 vCPUs (AMD EPYC).", "rev-vdW-DF2 single points for the adatom's vibrations in the DFT code, 2 runs (97 atoms): 913 to 2,149 s each on 16 vCPUs (AMD EPYC, Intel Xeon).", "r²SCAN+rVV10 single point of a clean slab, with the search for lower states, in the DFT code (96 atoms): 89 s on one H100.", "r²SCAN+rVV10 states of a free atom in the DFT code (1 atoms): 41 s on 8 vCPUs (AMD EPYC).", "r²SCAN+rVV10 points that settle a minimum, and its search for lower states, in the DFT code, 9 runs (97 atoms): 3,540 to 14,851 s each on 32 vCPUs (AMD EPYC, AMD EPYC 9755, Intel Xeon, Intel Xeon 6975P-C, Intel Xeon Platinum 8488C).", "r²SCAN+rVV10 points that settle a saddle, and its search for lower states, in the DFT code, 3 runs (97 atoms): 3,220 to 17,798 s each on 32 vCPUs (AMD EPYC, Intel Xeon, Intel Xeon 6975P-C).", "r²SCAN+rVV10 single points that steer the search in the DFT code, 30 runs (97 atoms): 764 to 4,915 s each on 16 vCPUs (AMD EPYC, AMD EPYC 9755, Intel Xeon, Intel Xeon 6975P-C, Intel Xeon Platinum 8488C).", "r²SCAN+rVV10 points that settle a saddle, and its search for lower states, in the DFT code, 6 runs (97 atoms): 2,507 to 13,037 s each on 16 vCPUs (AMD EPYC, Intel Xeon, Intel Xeon 6975P-C, Intel Xeon Platinum 8375C, Intel Xeon Platinum 8488C).", "r²SCAN+rVV10 points that settle a minimum, and its search for lower states, in the DFT code (97 atoms): 910 s on one H100.", "RPBE relaxation of a clean slab, 2 runs (96 atoms): 728 to 980 s each on 16 vCPUs (AMD EPYC).", "RPBE single point of a clean slab, with the search for lower states, in the DFT code (96 atoms): 894 s on 16 vCPUs (AMD EPYC).", "RPBE states of a free atom in the DFT code (1 atoms): 16 s on 8 vCPUs (AMD EPYC).", "RPBE points that settle a minimum, and its search for lower states, in the DFT code, 3 runs (97 atoms): 4,935 to 5,316 s each on 16 vCPUs (AMD EPYC, Intel Xeon 6975P-C).", "RPBE points that settle a saddle, and its search for lower states, in the DFT code (97 atoms): 4,506 s on 16 vCPUs (Intel Xeon).", "rev-vdW-DF2 points that settle a minimum, and its search for lower states, in the DFT code (97 atoms): 141 s on one H100.", "RPBE points that settle a minimum, and its search for lower states, in the DFT code (97 atoms): 230 s on one H100."]}